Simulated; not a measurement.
{"formula": "MgPd4Zn2Sn", "space_group": "P4/mmm", "property": "relaxed structure and formation energy", "method": {"name": "r²SCAN", "program": "dft", "known_error": "On alloys and other crystals with few anions or none in our tests, it missed measured formation enthalpies by 0.05 eV per atom and volumes by 1.5% on average. Its competing phases and elements may have used any of our builds. Put on one zero, their energies agreed within 0.13 meV per atom in nine of ten, but about one magnetic run in fifty ended in another state."}, "notes": ["The values with spin–orbit coupling rest on a further run, with no atom moved. All the others leave it out.", "The hull is built from a list of measured and predicted phases of these elements, in the same method. Most of those were relaxed by a learned potential and then loosely by DFT, which in a few left the potential's cell as it was.", "In our tests the cohesive energies of 22 transition metals missed by 0.4 eV per atom on average, and a compound carries its elements' errors in proportion.", "The states at the Fermi level are averaged over about 0.1 eV.", "A label such as Zn1 counts that element's sites, in the structure's order.", "Our list of phases has no other structure of this formula, so none was compared.", "r²SCAN puts grey tin, the reference for Sn, about 0.1 eV per atom too far below white tin, the metal (against the real difference in Mehl et al., arXiv:2010.07168). So a metal's formation energy can be about 0.1 eV too high for each Sn atom, as our fit to measured intermetallics also finds, with a wide scatter. That changes its energy above the hull only where elemental Sn is a competing phase."], "values": {"formation_energy_eV_per_atom": -0.572, "energy_above_hull_meV_per_atom": 59, "cohesive_energy_eV_per_atom": 3.61, "band_gap_eV": 0.0, "states_at_fermi_level_per_eV_per_atom": 0.34, "unenhanced_sommerfeld_coefficient_mJ_per_K2_per_mol_of_atoms": 0.79, "density_g_per_cm3": 9.46, "volume_Å3_per_atom": 15.34, "magnetic_order": "none", "formation_energy_with_spin_orbit_eV_per_atom": -0.567, "band_gap_with_spin_orbit_eV": 0.0, "states_at_fermi_level_with_spin_orbit_per_eV_per_atom": 0.34, "dimensions_of_bonding": 3, "is_polar": false, "nearest_neighbours_Å": {"Mg–Pd": 2.71, "Pd–Sn": 2.71, "Pd–Zn": 2.71}, "neighbours": {"Mg": "8 Pd at 2.71 Å and 6 Zn (2 at 3.08 and 4 at 3.16 Å)", "Pd": "2 Mg at 2.71 Å, 4 Zn at 2.71 Å, 2 Sn at 2.71 Å and 6 Pd (2 at 3.08 and 4 at 3.16 Å)", "Zn1": "8 Pd at 2.71 Å, 2 Mg at 3.08 Å and 4 Sn at 3.16 Å", "Zn2": "8 Pd at 2.71 Å, 2 Sn at 3.08 Å and 4 Mg at 3.16 Å", "Sn": "8 Pd at 2.71 Å and 6 Zn (2 at 3.08 and 4 at 3.16 Å)"}, "lowest_mixture_of_other_formulas": [{"formula": "PdZn", "space_group": "P4/mmm", "share_of_atoms": 0.5, "formation_energy_eV_per_atom": -0.596, "structure_is_from": "the Materials Project"}, {"formula": "MgPd2Sn", "space_group": "Fm-3m", "share_of_atoms": 0.5, "formation_energy_eV_per_atom": -0.666, "structure_is_from": "the Materials Project"}], "energy_above_that_mixture_meV_per_atom": 59}, "structure": {"cell": {"a": 4.464, "c": 6.161}, "sites": [["Mg", "1a", 0, 0, 0], ["Pd", "4i", 0, 0.5, 0.2497], ["Zn", "1b", 0, 0, 0.5], ["Zn", "1c", 0.5, 0.5, 0], ["Sn", "1d", 0.5, 0.5, 0.5]], "relaxed_in": "r²SCAN", "before_relaxation": {"source": "a calculated one from the Open Quantum Materials Database", "space_group": "P4/mmm", "cell": {"a": 4.479, "c": 6.32}, "sites": [["Mg", "1a", 0, 0, 0], ["Pd", "4i", 0, 0.5, 0.2485], ["Zn", "1b", 0, 0, 0.5], ["Zn", "1c", 0.5, 0.5, 0], ["Sn", "1d", 0.5, 0.5, 0.5]]}}, "notes_on_the_results": {"notes": ["DFT reaches this structure both by itself and after a learned potential has taken the relaxation's first steps. No distortion of lower symmetry was looked for, except any that an order of spins or orbitals brings, so the crystal may be unstable against one.", "The formation energy is relative to hcp Mg, fcc Pd (ferromagnetic in r²SCAN, unlike the real metal; the moments lower that metal by about 10 meV per Pd atom), hcp Zn and grey Sn.", "No lower state came from starting with parallel spins."]}, "run_times": {"relaxation_and_ground_state": ["The learned potential PET-MAD, first guess at the structure, which DFT may not use (8 atoms): 19 s on 4 vCPUs (AMD EPYC).", "r²SCAN single point, 6 runs (8 atoms): from 8 s (256 k-points, light settings) to 16 s (720 k-points) on 4 vCPUs (AMD EPYC), summing to 67 s.", "r²SCAN relaxation, 4 runs (8 atoms): from 9 s (294 k-points, 2 steps) to 21 s (294 k-points, 8 steps) on 4 vCPUs (AMD EPYC), summing to 57 s.", "r²SCAN relaxation (8 atoms, 720 k-points, 5 steps): 9 s on 16 vCPUs (AMD EPYC).", "r²SCAN single point with band energies (8 atoms, 392 k-points, bands at 186 k-points): 18 s on 4 vCPUs (AMD EPYC).", "r²SCAN single point with density of states (8 atoms, 245 k-points, 1,960-point k-mesh for the density of states): 16 s on 4 vCPUs (AMD EPYC).", "r²SCAN+SOC single point with density of states (8 atoms, 245 k-points, 1,960-point k-mesh for the density of states): 22 s on 16 vCPUs (AMD EPYC).", "Together these used 20 vCPU-minutes."]}}